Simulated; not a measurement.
{"formula": "Cs2K3NaI6", "space_group": "C2/m", "property": "electric field gradients and quadrupole couplings", "method": {"name": "r²SCAN+rVV10", "program": "dft", "known_error": "In our tests on 74 crystals, 83 quadrupole couplings of various elements lay typically 10% from the measured ones, and within 25% four times in five, though small ones can be far off."}, "notes": ["The gradients are for atoms at rest. Vzz is the tensor's principal value of largest size. A coupling is the size of eQVzz/h, for the isotope's tabulated quadrupole moment Q (Stone, IAEA, INDC(NDS)-0833, 2021). A site's number counts its element's sites in the structure's order.", "Spin–orbit coupling is left out, which can move the gradients at and beside I. In our tests it moved some heavy elements' by next to nothing, and Bi's in Bi₂Se₃ by over half.", "The remaining notes are on the crystal's structure and ground state.", "The gap of a halide in r²SCAN+rVV10 is typically 25 to 35% too narrow, by our tests.", "With spin–orbit coupling a gap in r²SCAN+rVV10 is usually too narrow, so it needn't be nearer the real one than the gap without."], "caution": "Some of these results are doubtful; see the notes after them.", "structure": {"cell": {"a": 8.838, "b": 15.215, "c": 8.694, "beta": 109.76}, "sites": [["Cs", "4g", 0, 0.1654, 0], ["K", "2c", 0, 0, 0.5], ["K", "4h", 0, 0.3268, 0.5], ["Na", "2b", 0, 0.5, 0], ["I", "4i", 0.2877, 0, 0.2549], ["I", "8j", 0.2399, 0.3468, 0.2604]], "relaxed_in": "r²SCAN+rVV10", "starting_structure": "a calculated one from the Alexandria database"}, "values": {"sites": {"Cs": {"Vzz_1e21_V_per_m2": 0.68, "asymmetry": 0.71, "isotope": "133Cs", "quadrupole_coupling_size_MHz": 0.057, "highest_NQR_line_MHz": 0.012}, "K1": {"Vzz_1e21_V_per_m2": 1.6, "asymmetry": 0.41, "isotope": "39K", "quadrupole_coupling_size_MHz": 2.33, "highest_NQR_line_MHz": 1.2}, "K2": {"Vzz_1e21_V_per_m2": 0.57, "asymmetry": 1.0, "isotope": "39K", "quadrupole_coupling_size_MHz": 0.836, "highest_NQR_line_MHz": 0.482}, "Na": {"Vzz_1e21_V_per_m2": -0.24, "asymmetry": 0.45, "isotope": "23Na", "quadrupole_coupling_size_MHz": 0.615, "highest_NQR_line_MHz": 0.318}, "I1": {"Vzz_1e21_V_per_m2": 5.88, "asymmetry": 0.76, "Vzz_axis": "towards a neighbouring Na", "isotope": "127I", "quadrupole_coupling_size_MHz": 97.7, "highest_NQR_line_MHz": 26.9}, "I2": {"Vzz_1e21_V_per_m2": 5.45, "asymmetry": 0.55, "Vzz_axis": "towards a neighbouring Na", "isotope": "127I", "quadrupole_coupling_size_MHz": 90.7, "highest_NQR_line_MHz": 25.8}}}, "ground_state": {"method": "r²SCAN+rVV10", "program": "dft", "energy_above_hull_meV_per_atom": 44, "magnetic_order": "none"}, "notes_on_the_results": {"notes": ["By Löwdin's projections, I1's p orbital along the axis of Vzz holds 1.88 electrons, and the two across it 1.86 each on average; I2's p orbital along the axis of Vzz holds 1.88 electrons, and the two across it 1.86 each on average. These counts move charge from anions to cations, so they compare only between sites with like neighbours, and to about 0.03 electron. In our tests an imbalance of under 0.2 electron followed the gradient poorly.", "Where the asymmetry is near 1, Vzz's sign and axis say little."]}, "run_times": {"this_property": ["r²SCAN+rVV10 single point with electric field gradients (12 atoms, 80 k-points): 14 s on 16 vCPUs (Intel Xeon).", "r²SCAN+rVV10 single point (12 atoms, 80 k-points): 18 s on 16 vCPUs (Intel Xeon).", "Together these used 8.5 vCPU-minutes."]}}